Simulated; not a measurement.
{"formula": "La3Ru2Sn2", "space_group": "Immm", "property": "electric field gradients and quadrupole couplings", "method": {"name": "r²SCAN", "program": "dft", "known_error": "In our tests on 74 crystals, 83 quadrupole couplings of various elements lay typically 10% from the measured ones, and within 25% four times in five, though small ones can be far off."}, "notes": ["The gradients are for atoms at rest. Vzz is the tensor's principal value of largest size. A coupling is the size of eQVzz/h, for the isotope's tabulated quadrupole moment Q (Stone, IAEA, INDC(NDS)-0833, 2021). A site's number counts its element's sites in the structure's order.", "Spin–orbit coupling is left out, which can move the gradients at and beside Sn. In our tests it moved some heavy elements' by next to nothing, and Bi's in Bi₂Se₃ by over half."], "caution": "Some of these results are doubtful; see the notes after them.", "structure": {"cell": {"a": 4.512, "b": 4.715, "c": 18.314}, "sites": [["La", "2a", 0, 0, 0], ["La", "4j", 0.5, 0, 0.3278], ["Ru", "4i", 0, 0, 0.437], ["Sn", "4j", 0.5, 0, 0.1378]], "relaxed_in": "r²SCAN", "starting_structure": "a calculated one from the Alexandria database"}, "values": {"sites": {"La1": {"Vzz_1e21_V_per_m2": -6.64, "asymmetry": 0.07, "Vzz_axis": "along a", "isotope": "139La", "quadrupole_coupling_size_MHz": 33.1, "highest_NQR_line_MHz": 7.08}, "La2": {"Vzz_1e21_V_per_m2": 4.44, "asymmetry": 0.54, "Vzz_axis": "along c", "isotope": "139La", "quadrupole_coupling_size_MHz": 22.1, "highest_NQR_line_MHz": 4.59}, "Ru": {"Vzz_1e21_V_per_m2": 15.0, "asymmetry": 0.41, "isotope": "101Ru", "quadrupole_coupling_size_MHz": 167, "highest_NQR_line_MHz": 48.7}, "Sn": {"Vzz_1e21_V_per_m2": -5.79, "asymmetry": 0.64}}}, "ground_state": {"method": "r²SCAN", "program": "dft", "energy_above_hull_meV_per_atom": 91, "magnetic_order": "none"}, "notes_on_the_results": {"notes": ["At Ru and Sn, a coarser mesh of k-points may change the gradient by up to a quarter, or by 0.04 × 10²¹ V/m² where it is small."]}, "run_times": {"this_property": ["r²SCAN single point with electric field gradients, 2 runs (7 atoms): 11 s (1,125 k-points) and 20 s (1,944 k-points) on 16 vCPUs (AMD EPYC)."]}}